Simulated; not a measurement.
{"film": "amorphous InGaZnO₄", "guest": "Ni", "charge": "+3", "method": "Plane-wave PAW DFT in our DFT code, at Γ, in fixed periodic cells with one added atom of the guest. Many starts were proposed by a learned potential, and r²SCAN found every structure here, with a cutoff of 330 eV, coarse grids and a held total spin. Energies are single points at those structures, with a free spin and the program's search for lower electronic states, in r²SCAN, r²SCAN+rVV10 and PBEsol at 570 eV, and in HSE06 and DD-PBE0 at 510 eV. (The cutoffs are smooth, and the program's warnings quote their upper ends, 10% higher.) Another method may prefer another site, spin or path than r²SCAN's. DD-PBE0 is PBE0 with 1/ε∞ of exact exchange, here 0.25. A full shell with a wide gap was tested for a magnetic state only in r²SCAN. There is no spin–orbit coupling, and no thermal or zero-point term. A cell's highest filled and lowest empty Kohn–Sham levels are given where they lie at the guest, shifted for its images, which can put them outside the gap.", "cells": "The film is modelled by 6 periodic cells, with no surface, which were chosen from 8 for a low energy and a wide gap. First the learned potential PET-MAD-S 1.6 quenched them from the melt at a median rate of about 60 K/ps, with springs to keep hot anions from pairing. r²SCAN, in an earlier build of our DFT code, then aged each by keeping whichever of over 100 local disturbances lowered it, and r²SCAN+rVV10 relaxed it to zero stress. This record uses 3 of them.", "check_against_measurements": "This film and charge haven't been checked. In the method's main check, which it missed, singly charged ions' barriers in SiO₂ and As₂Se₃ were about a quarter too low. Six looser comparisons were from 56% too low to 31% too high, and four disputed or doubtful measurements were missed by factors of 2 to 9.", "known_errors": "Cells' barriers scatter by a median 21% of their mean. A missed chain leaves a barrier too high, and a missed site too low. Searched twice as hard from another seed, 11 barriers under 2.8 eV moved by a mean of 7% (37% at worst). Higher ones are usually too high: 11 moved by a mean of 12% (39% at worst), mostly downwards. The RPA, at r²SCAN's structures, differed from 113 full shells' barriers by a mean of 4%, and VASP's r²SCAN from 14 barriers by 1%. In cells four times as large, 9 barriers at charge +1 moved by a mean of 1.4%, and 3 other saddles weren't found again. Real films have rarer and deeper traps, and other defects, than a few small cells do.", "film_alone": {"atoms_in_a_cell": {"Ga": 15, "In": 15, "O": 60, "Zn": 15}, "density_g_per_cm3": 6.12, "r²SCAN_permittivity_at_Γ_as_a_median_of_three_cells": {"static": 12.6, "optical": 3.97}, "gap_at_Γ_eV": {"r²SCAN": 1.51, "r²SCAN+rVV10": 1.47, "PBEsol": 0.96, "HSE06": 2.66, "DD-PBE0": 3.38}}, "definitions": "A cell's barrier is the highest top on the lowest chain of hops found that takes the guest from its lowest site to a site at least 10 Å away, and counts from the lowest site. The search, in r²SCAN, pulled the guest from the low sites in many directions, ran elastic bands between some of them, converged the saddles that mattered, and relaxed to both sides of each. The other methods were run only at the first site and r²SCAN's one or two highest tops, so they can miss their own highest. It's that atom's own barrier, with no field and no other defect. The charge is the whole cell's, and the barrier has no correction for its images. The film's strain energy is that of its atoms as they stand, with the guest taken away, over the untouched film. Its lasting change compares the last site with the first, each emptied and relaxed. Two of the film's atoms count as bonded up to 0.33 Å over their covalent radii's sum, unless both are Si, Ge, B or P and they share two or more N, O or C neighbours. A bond is listed as broken or made only if their distance also changes by over 0.5 Å, and a metal's contacts with metals, Si or Ge aren't listed.", "this_charge's_mean_energy_over_the_stablest_at_mid-gap_eV": {"r²SCAN": 0.3, "HSE06": 0.52}, "mean_barrier_eV": {"r²SCAN": 3.14, "r²SCAN+rVV10": 3.14, "PBEsol": 3.24, "HSE06": 3.26, "DD-PBE0": 3.27}, "methods_spread_percent_of_r²SCAN's": 4, "methods_agree_on_the_cells'_order": true, "rates": {"about": "log₁₀ of the rate a second of such a move, from each method's mean barrier, with an assumed prefactor of 10¹³ a second, no field, and the film and the charge unchanged. An error of 0.2 eV is 1.5 powers of ten at 400 °C.", "100 °C": {"r²SCAN": -29.4, "r²SCAN+rVV10": -29.4, "PBEsol": -30.8, "HSE06": -31.0, "DD-PBE0": -31.2, "r²SCAN's_slowest_and_fastest_cells": [-37.2, -22.2]}, "400 °C": {"r²SCAN": -10.5, "r²SCAN+rVV10": -10.5, "PBEsol": -11.3, "HSE06": -11.4, "DD-PBE0": -11.5, "r²SCAN's_slowest_and_fastest_cells": [-14.8, -6.5]}}, "by_cell": {"cell 1": {"search": "19 paths that a learned potential proposed, 752 pulls and 83 bands met 263 sites and 76 converged saddles, in 27,968 force calls, of which the last 3,668 gained little or nothing. It had gone on from a lower site that was found after it first ended.", "barrier_eV": {"r²SCAN": 2.6, "r²SCAN+rVV10": 2.6, "PBEsol": 2.43, "HSE06": 2.69, "DD-PBE0": 2.7}, "r²SCAN": {"lowest_site": {"film's_bonds_changed": {"broken": {"Ga–O": 2, "Zn–O": 5}, "made": {"Ga–O": 2, "Zn–O": 3}}, "neighbours_Å": "O 1.86, O 1.92, O 1.95, O 1.95, O 2.03", "guest's_Bader_charge_e": 1.47, "cell's_moment_μB": 1.0, "guest's_Hirshfeld_moment_μB": 0.96, "lowest_empty_level": {"over_the_film's_valence_edge_eV": 0.54, "share_on_the_guest": 0.43}, "film's_strain_energy_eV": 5.76, "atoms_within_3.6_Å_of_the_guest_xyz": "O 0.80 -1.31 -1.06; O -0.95 1.43 0.86; O -1.19 -1.39 0.67; O 1.50 1.11 -0.58; O -1.34 0.19 -1.51; O 1.40 0.51 2.27; Ga -0.41 -1.08 -2.75; In -2.87 -1.09 -0.68; Ga -1.33 1.87 -2.20; In -0.29 -3.17 -0.32; Zn 3.21 0.45 0.12; Zn 1.15 3.04 -0.35; In 0.02 2.25 2.53; O 0.52 0.50 -3.35; Ga -2.67 2.10 0.58; O -1.52 -2.41 -1.94; Ga 2.58 -2.20 -1.07; In 2.40 0.65 -2.55"}, "highest_top": {"distance_from_the_lowest_site_Å": 1.4, "film's_bonds_changed_since_then": {"broken": {"Ga–O": 4, "Zn–O": 5}, "made": {"Ga–O": 3, "Zn–O": 2}}, "neighbours_Å": "O 1.82, O 1.84, O 1.90, O 1.97, O 2.19", "guest's_Bader_charge_e": 1.4, "cell's_moment_μB": 1.0, "guest's_Hirshfeld_moment_μB": 0.9, "lowest_empty_level": {"over_the_film's_valence_edge_eV": 0.54, "share_on_the_guest": 0.41}, "film's_strain_energy_eV": 6.72, "atoms_within_3.6_Å_of_the_guest_xyz": "O 1.67 0.51 0.52; O -1.70 -0.50 -0.50; O 0.46 -1.84 0.03; O -0.36 1.85 -0.59; O 0.38 -0.25 -2.15; Ga -0.66 -1.86 -1.71; O -1.37 0.77 2.12; Ga -2.19 1.13 -1.20; Zn 0.84 2.56 0.76; In 2.42 0.00 -1.52; Ga 2.39 -0.24 2.11; O 0.86 -0.35 3.21; Zn -1.27 -0.98 2.94; Zn 0.66 2.52 -2.12; O -1.74 -2.41 1.82; Ga 2.26 -2.73 0.05"}, "hops": [{"top_eV": 2.58, "neighbours_at_the_top_Å": "O 1.81, O 1.87, O 1.95, O 2.00, O 2.09, O 2.38, Zn 2.46", "next_site_eV": 2.23, "neighbours_there_Å": "O 1.85, O 1.87, O 1.92, O 1.97, O 2.09, O 2.49, Zn 2.50", "guest_moves_Å": 1.5, "film's_largest_move_Å": 3.6, "lesser_sites_passed": 3}, {"top_eV": 2.6, "neighbours_at_the_top_Å": "O 1.82, O 1.84, O 1.90, O 1.97, O 2.19", "next_site_eV": 1.24, "neighbours_there_Å": "O 1.85, O 1.92, O 1.95, O 2.00, O 2.00, O 2.38", "guest_moves_Å": 1.5, "film's_largest_move_Å": 1.8, "lesser_sites_passed": 1}, {"top_eV": 2.44, "neighbours_at_the_top_Å": "O 1.82, O 1.82, O 1.97, O 2.10", "next_site_eV": 0.9, "neighbours_there_Å": "O 1.82, O 1.85, O 1.90, O 1.95, O 2.20", "guest_moves_Å": 2.7, "film's_largest_move_Å": 2.5, "lesser_sites_passed": 4}, {"top_eV": 2.2, "top_is": "the highest point of a pull or a band, as no saddle converged", "neighbours_at_the_top_Å": "O 1.88, O 1.92, O 1.92", "next_site_eV": 1.7, "neighbours_there_Å": "O 1.75, O 1.84, O 1.89, O 1.98", "guest_moves_Å": 4.3, "film's_largest_move_Å": 2.1, "lesser_sites_passed": 7}, {"top_eV": 2.25, "neighbours_at_the_top_Å": "O 1.81, O 1.88, O 1.90, O 2.01, O 2.43", "next_site_eV": 1.33, "neighbours_there_Å": "O 1.83, O 1.86, O 1.89, O 1.92, O 2.09", "guest_moves_Å": 1.6, "film's_largest_move_Å": 0.8, "lesser_sites_passed": 2}, {"top_eV": 2.34, "neighbours_at_the_top_Å": "O 1.73, O 1.81, O 1.84, Zn 2.37, O 2.41", "next_site_eV": 1.23, "neighbours_there_Å": "O 1.86, O 1.92, O 1.95, O 2.05, O 2.13, O 2.25", "guest_moves_Å": 2.0, "film's_largest_move_Å": 1.1}], "film's_bonds_changed_at_the_end": {"broken": {"Ga–O": 4, "In–O": 3, "Zn–O": 4}, "made": {"Ga–O": 3, "In–O": 2, "Zn–O": 4}}, "lasting_change_in_the_film_eV": -0.38}}, "cell 2": {"search": "11 paths that a learned potential proposed, 330 pulls and 12 bands met 243 sites and 42 converged saddles, in 16,093 force calls, of which the last 4,690 gained little or nothing.", "barrier_eV": {"r²SCAN": 3.11, "r²SCAN+rVV10": 3.11, "PBEsol": 3.56, "HSE06": 3.26, "DD-PBE0": 3.27}, "r²SCAN": {"lowest_site": {"film's_bonds_changed": {"broken": {"Zn–O": 5}, "made": {"Zn–O": 5}}, "neighbours_Å": "O 1.81, O 1.87, O 1.87, O 1.94, O 1.99", "guest's_Bader_charge_e": 1.4, "cell's_moment_μB": 1.0, "guest's_Hirshfeld_moment_μB": 0.89, "highest_filled_level": {"over_the_film's_valence_edge_eV": -0.81, "share_on_the_guest": 0.24}, "film's_strain_energy_eV": 5.0, "atoms_within_3.6_Å_of_the_guest_xyz": "O -0.24 -0.07 -1.79; O 0.28 -1.83 0.24; O -0.39 1.82 -0.16; O 1.31 0.21 1.41; O -1.24 -0.19 1.54; In -1.41 1.84 1.77; Zn 1.46 -0.46 -2.55; In 0.57 -1.46 2.54; Zn -1.24 -2.75 -0.52; Zn -1.25 2.12 -1.89; Zn 1.77 -2.51 -0.83; Ga 1.15 3.04 0.12; O 2.91 -0.83 -1.22; In 3.23 0.41 0.51; Zn -1.95 -0.58 -2.65; O 2.64 2.12 -0.49; Ga -2.58 -1.43 1.99; O 0.42 2.91 2.02"}, "highest_top": {"distance_from_the_lowest_site_Å": 8.4, "film's_bonds_changed_since_then": {"broken": {"Ga–O": 3, "In–O": 1, "Zn–O": 8}, "made": {"In–O": 1, "Zn–O": 5}}, "neighbours_Å": "O 1.91, O 1.94, O 1.95, O 2.03", "guest's_Bader_charge_e": 1.22, "cell's_moment_μB": 3.0, "guest's_Hirshfeld_moment_μB": 1.65, "highest_filled_level": {"over_the_film's_valence_edge_eV": -0.61, "share_on_the_guest": 0.5}, "film's_strain_energy_eV": 4.46, "atoms_within_3.6_Å_of_the_guest_xyz": "O 1.55 -0.09 1.11; O -0.98 -1.33 1.01; O -0.16 1.84 -0.62; O 0.56 -1.30 -1.46; Zn 2.07 -0.25 -1.90; O -0.80 1.33 2.38; In 0.34 -0.54 2.78; O -2.36 -0.32 -1.67; Zn -2.80 -0.82 0.20; Ga -0.44 -2.89 0.16; Ga -1.02 -1.38 -2.50; Ga 1.58 2.55 -0.54; In -1.78 2.44 0.70; In -1.37 1.71 -2.41; O 2.66 1.42 -1.44; Ga 2.72 1.15 1.76; O -3.20 0.90 1.15; O -1.44 -2.97 -1.38; O -0.52 0.23 -3.53"}, "hops": [{"top_eV": 3.05, "neighbours_at_the_top_Å": "O 1.76, O 1.83, O 1.85, O 2.42", "next_site_eV": 1.64, "neighbours_there_Å": "O 1.78, O 1.85, O 1.87, O 1.89", "guest_moves_Å": 2.8, "film's_largest_move_Å": 2.8, "lesser_sites_passed": 6}, {"top_eV": 2.84, "neighbours_at_the_top_Å": "O 1.74, O 1.85, O 1.91, O 1.94, Zn 2.69", "next_site_eV": 1.49, "neighbours_there_Å": "O 1.78, O 1.79, O 1.95, O 2.04, Zn 2.74", "guest_moves_Å": 1.0, "film's_largest_move_Å": 2.0, "lesser_sites_passed": 4}, {"top_eV": 1.98, "neighbours_at_the_top_Å": "O 1.76, O 1.83, O 2.07, O 2.24, O 2.31", "next_site_eV": 0.81, "neighbours_there_Å": "O 1.75, O 1.76, O 1.83, O 1.90", "guest_moves_Å": 2.1, "film's_largest_move_Å": 2.2, "lesser_sites_passed": 4}, {"top_eV": 1.8, "neighbours_at_the_top_Å": "O 1.84, O 1.85, O 1.93, O 2.04, O 2.17", "next_site_eV": 0.41, "neighbours_there_Å": "O 1.82, O 1.86, O 1.89, O 2.03, O 2.07", "guest_moves_Å": 2.4, "film's_largest_move_Å": 2.0, "lesser_sites_passed": 3}, {"top_eV": 3.11, "neighbours_at_the_top_Å": "O 1.91, O 1.94, O 1.95, O 2.03", "next_site_eV": 2.21, "neighbours_there_Å": "O 1.93, O 1.93, O 1.95, O 2.08", "guest_moves_Å": 2.9, "film's_largest_move_Å": 2.7, "lesser_sites_passed": 2}, {"top_eV": 2.84, "neighbours_at_the_top_Å": "O 1.84, O 1.96, O 2.04, O 2.19, O 2.37, Zn 2.62", "next_site_eV": 0.66, "neighbours_there_Å": "O 1.79, O 1.85, O 1.85, O 1.85", "guest_moves_Å": 3.4, "film's_largest_move_Å": 0.7, "lesser_sites_passed": 2}], "film's_bonds_changed_at_the_end": {"broken": {"Ga–O": 1, "In–O": 1, "Zn–O": 6}, "made": {"In–O": 1, "Zn–O": 6}}, "lasting_change_in_the_film_eV": -0.56}}, "cell 3": {"search": "20 paths that a learned potential proposed, 862 pulls and 28 bands met 554 sites and 103 converged saddles, in 45,040 force calls, of which the last 9,431 gained little or nothing. It had gone on from a lower site that was found after it first ended.", "barrier_eV": {"r²SCAN": 3.72, "r²SCAN+rVV10": 3.7, "PBEsol": 3.74, "HSE06": 3.84, "DD-PBE0": 3.86}, "r²SCAN": {"lowest_site": {"film's_bonds_changed": {"broken": {"Ga–O": 6, "In–O": 5, "Zn–O": 5}, "made": {"Ga–O": 2, "In–O": 4, "Zn–O": 6}}, "neighbours_Å": "O 1.89, O 1.91, O 1.91, O 1.94, O 2.04", "guest's_Bader_charge_e": 1.42, "cell's_moment_μB": 1.0, "guest's_Hirshfeld_moment_μB": 0.88, "lowest_empty_level": {"over_the_film's_valence_edge_eV": 0.45, "share_on_the_guest": 0.46}, "film's_strain_energy_eV": 4.9, "atoms_within_3.6_Å_of_the_guest_xyz": "O -0.32 -1.33 1.30; O 1.48 0.53 1.07; O 0.32 1.20 -1.45; O -1.44 -0.74 -1.06; O -1.05 1.45 0.96; O 0.94 -1.99 -1.39; Zn -1.17 2.28 -0.74; Zn 0.61 2.27 1.67; In -0.82 -2.78 -0.31; In -0.63 -0.40 -3.02; In 1.39 -1.27 2.49; Ga 3.21 -0.05 0.57; Zn -2.07 -1.28 2.32; O 2.87 -1.80 1.11"}, "highest_top": {"distance_from_the_lowest_site_Å": 5.0, "film's_bonds_changed_since_then": {"broken": {"In–O": 4, "Zn–O": 3}, "made": {"Ga–O": 3, "In–O": 3, "Zn–O": 2}}, "neighbours_Å": "O 1.77, O 1.92, O 1.92, O 1.92, O 2.24", "guest's_Bader_charge_e": 1.35, "cell's_moment_μB": 1.0, "guest's_Hirshfeld_moment_μB": 0.91, "film's_strain_energy_eV": 7.76, "atoms_within_3.6_Å_of_the_guest_xyz": "O -1.06 -0.75 1.19; O 1.06 0.52 1.51; O -0.70 -1.40 -1.11; O 0.63 0.85 -1.60; O -1.20 1.90 -0.01; Ga -1.24 1.30 -1.82; Ga -2.43 -1.11 -0.02; O 2.22 -1.84 -0.08; In 2.35 -0.44 -1.78; Ga 1.86 2.12 1.05; Zn 2.36 -1.03 1.74; O -2.87 0.34 -1.14; In -0.23 -0.70 3.05; O 2.92 1.15 -0.37; Ga -0.51 -1.63 -3.15"}, "hops": [{"top_eV": 2.99, "top_is": "the highest point of a pull or a band, as no saddle converged", "neighbours_at_the_top_Å": "O 1.81, O 1.86, O 1.96, O 1.98, O 2.20, In 2.58", "next_site_eV": 1.81, "neighbours_there_Å": "O 1.84, O 1.85, O 1.90, O 2.01, O 2.16", "guest_moves_Å": 1.5, "film's_largest_move_Å": 0.8, "lesser_sites_passed": 1}, {"top_eV": 3.72, "neighbours_at_the_top_Å": "O 1.77, O 1.92, O 1.92, O 1.92, O 2.24", "next_site_eV": 2.72, "neighbours_there_Å": "O 1.81, O 1.82, O 1.92, O 1.96, O 2.10", "guest_moves_Å": 4.4, "film's_largest_move_Å": 2.6, "lesser_sites_passed": 4}, {"top_eV": 3.59, "neighbours_at_the_top_Å": "O 1.81, O 1.84, O 1.90, O 1.92, O 2.50", "next_site_eV": 2.48, "neighbours_there_Å": "O 1.79, O 1.84, O 1.87, O 1.88, O 2.20", "guest_moves_Å": 1.6, "film's_largest_move_Å": 3.6, "lesser_sites_passed": 3}, {"top_eV": 3.56, "neighbours_at_the_top_Å": "O 1.79, O 1.84, O 1.86, O 2.02", "next_site_eV": 0.95, "neighbours_there_Å": "O 1.82, O 1.89, O 1.93, O 2.05, O 2.11", "guest_moves_Å": 3.5, "film's_largest_move_Å": 1.2, "lesser_sites_passed": 1}, {"top_eV": 2.42, "top_is": "the highest point of a pull or a band, as no saddle converged", "neighbours_at_the_top_Å": "O 1.75, O 1.94, O 2.01, O 2.13, Zn 3.03", "next_site_eV": 0.45, "neighbours_there_Å": "O 1.84, O 1.87, O 1.91, O 1.93, O 2.06", "guest_moves_Å": 1.4, "film's_largest_move_Å": 0.9}, {"top_eV": 3.68, "neighbours_at_the_top_Å": "O 1.82, O 1.87, O 2.09, Zn 2.53", "next_site_eV": 3.34, "neighbours_there_Å": "O 2.01, O 2.02, O 2.03, O 2.05, In 2.57, In 3.12", "guest_moves_Å": 3.4, "film's_largest_move_Å": 2.2, "lesser_sites_passed": 2}], "film's_bonds_changed_at_the_end": {"broken": {"Ga–O": 3, "In–O": 3, "Zn–O": 12}, "made": {"Ga–O": 7, "In–O": 2, "Zn–O": 11}}, "lasting_change_in_the_film_eV": 0.09}}}, "doubts": ["Some of these results are doubtful; see the notes after them."], "notes_on_the_results": {"doubts": ["In the single step over the highest top in cell 1, one of the film's atoms moves 1.5 Å, and the guest only 0.2 Å. That may be what frees the guest, or a lower chain may avoid it.", "At the highest top in cell 2, in r²SCAN, r²SCAN+rVV10, PBEsol, HSE06 and DD-PBE0, much of the spin lies in the film, away from the guest.", "At the highest top in cell 2, the state in r²SCAN, r²SCAN+rVV10, PBEsol, HSE06 and DD-PBE0 has a moment of about 3 μB, but the structure was found with 1."]}, "run_times": ["further relaxations at one charge, in r²SCAN at the searches' cutoff, in our DFT code, 3 runs (106 atoms): 191 to 299 s each on one H100.", "a stretch of the search for hops, in r²SCAN at the searches' cutoff, in our DFT code, 14 runs (106 atoms): 932 to 2,860 s each on one H100.", "searches for saddles and their ends with a learned potential, and not DFT, 10 runs (106 atoms): 331 to 1,116 s each on one shared H100.", "saddles from proposed paths, in r²SCAN at the searches' cutoff, in our DFT code, 5 runs (106 atoms): 575 to 996 s each on one H100.", "relaxations of the film with the guest taken out, in r²SCAN at the searches' cutoff, in our DFT code, 5 runs (105 atoms): 223 to 504 s each on 4 vCPUs (AMD EPYC 9755).", "single points in r²SCAN, with the search for lower states, in our DFT code, 14 runs (105 to 106 atoms): 96 to 1,182 s each on 8 vCPUs (AMD EPYC 9755).", "bands that could complete a lower chain, in r²SCAN at the searches' cutoff, in our DFT code, 4 runs (106 atoms): 56 to 120 s each on one H100.", "single points in r²SCAN, then r²SCAN+rVV10, then PBEsol, with the search for lower states, in our DFT code, 9 runs (106 atoms): 175 to 498 s each on 8 vCPUs (AMD EPYC 9755).", "single points in HSE06, then DD-PBE0, with the search for lower states, in our DFT code, 9 runs (106 atoms): 32 to 61 s each on one H100."]}